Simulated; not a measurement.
{"material": "amorphous Hf₆₆Al₁₆Zr₁₂Lu₆ oxide", "family": "amorphous high-κ oxides", "design": {"base": "Hf", "second": "Zr", "second_percent": 12, "third": "Al", "third_percent": 16, "fourth": "Lu", "fourth_percent": 6, "nitrogen": 0}, "nominal_atomic_percent": {"Al": 5.54, "Hf": 22.84, "Lu": 2.08, "O": 65.4, "Zr": 4.15}, "method": "The learned potential PET-MAD-S 1.6 cooled 6 melts of about 101 atoms (starting temperature 4200 to 4400 K) at 92 to 98 K/ps, with its pressure corrected to DFT's, to 45% of their starting temperature, and then to 300 K in a few ps. r²SCAN+rVV10 then relaxed each glass's atoms and volume at 0 K. Springs kept the hot anions from pairing. So fast a quench leaves more disorder than a real glass has, and the composition may really crystallise or unmix. VASP then calculated the cells in r²SCAN+rVV10 at one k-point, without spin. A cell counts as relaxed if no force is over 0.15 eV/Å. A learned potential proposes how the ions follow a strain or a field, and directions in which it slides are pinned. That can leave one cell's modulus a fifth too high. The moduli are Voigt's averages, an upper bound. Neighbours are counted within 1.32 times the cation's usual distance to its three nearest anions, and their means are over the cations. The mean bond length averages each kind of bond's median. The formation energy is from the elements' crystals and molecules, whose runs had their own cutoff and k-meshes, with no correction. The electrons' responses are plain r²SCAN's. The spectrum is of independent electrons on a finer mesh, with the empty bands raised by HSE06's shift. Tauc's line is fitted where α is 30,000 to 200,000 per cm, and no gap is given where it ends well below the cells' lowest transitions. The index is at 633 nm, from ε∞ in a finite field, with that spectrum's dispersion.", "check_against_measurements": {"summary": "Against measurements on dense films and bulk glasses of oxides and oxynitrides, this method's mean error, and its root-mean-square error in a change, were: density 1% low and 5% (45 cases); Young's modulus 18% low and 21% (29 cases); index 1% high and 3% (34 cases); dielectric constant κ 3% low and 37% (76 cases); Tauc gap 13% low and 23% (31 cases, and 1 with no value). Over amorphous materials of all sorts, they were 1% high and 2% for 50 bond lengths, and 1% high and 13% for 53 coordination numbers. No formation energy or thermal conductivity was compared.", "properties": {"density": {"bar": "met", "least_change_taken_as_resolved": "12%"}, "Young's modulus": {"bar": "missed, with an error in a change of 21% (23% among films), against a bar of 11% and 64% for predicting no change", "least_change_taken_as_resolved": "26%"}, "refractive index": {"bar": "missed, with an error in a change of 4.1% among films, against a bar of 3.5% and 19% for predicting no change", "least_change_taken_as_resolved": "7%"}, "dielectric constant κ": {"bar": "missed, with an error in a change of 37% (45% among films), against a bar of 15% and 90% for predicting no change", "least_change_taken_as_resolved": "57%"}, "Tauc gap": {"bar": "missed, with an error in a change of 23%, against a bar of 9% and 39% for predicting no change", "least_change_taken_as_resolved": "26%"}, "mean bond length": {"bar": "missed, with an error in a change of 2.7% among films, against a bar of 2% and 22% for predicting no change", "least_change_taken_as_resolved": "4%"}, "mean coordination number": {"bar": "missed, with an error in a change of 13% (15% among films), against a bar of 10% and 69% for predicting no change", "least_change_taken_as_resolved": "17%"}}}, "density_g_per_cm3": {"mean": 8.179, "standard_error": 0.034, "cells": 5}, "youngs_modulus_gpa": {"mean": 153.419, "standard_error": 3.047, "cells": 5}, "refractive_index": {"mean": 2.052, "standard_error": 0.005, "cells": 3}, "static_dielectric_constant": {"mean": 18.24, "standard_error": 0.88, "cells": 3}, "tauc_gap_ev": {"mean": 5.492, "standard_error": 0.068, "cells": 3}, "mean_coordination": {"mean": 6.052, "standard_error": 0.035, "cells": 5}, "mean_bond_length_angstrom": {"mean": 2.077, "standard_error": 0.002, "cells": 5}, "formation_energy_ev_per_atom": {"mean": -3.639, "standard_error": 0.005, "cells": 5}, "reuss_lower_bound_on_youngs_modulus_gpa": 139.928, "neighbours": {"Al": {"O": {"number": 4.759, "median_distance_angstrom": 1.82}}, "Hf": {"O": {"number": 6.27, "median_distance_angstrom": 2.104}}, "Lu": {"O": {"number": 6.333, "median_distance_angstrom": 2.248}}, "O": {"Al": {"number": 0.419, "median_distance_angstrom": 1.82}, "Hf": {"number": 2.191, "median_distance_angstrom": 2.104}, "Lu": {"number": 0.173, "median_distance_angstrom": 2.248}, "Zr": {"number": 0.416, "median_distance_angstrom": 2.124}}, "Zr": {"O": {"number": 6.524, "median_distance_angstrom": 2.124}}}, "spectrum": {"note": "Near and below the gap it includes the defect states that so fast a quench leaves.", "photon_energy_ev": [4.5, 5.0, 5.5, 6.0, 6.5, 7.0, 7.5, 8.0, 8.5], "epsilon_2": [0.0, 0.007, 0.033, 0.367, 1.311, 2.645, 4.1, 4.864, 5.132]}, "notes_on_the_results": {"remarks": ["Cell 3 gave no relaxation. The relaxation stalled.", "HSE06's highest filled and lowest empty levels at Γ, which may be a defect's, lie 5.38, 5.01, 5.61 eV apart in the cells. It puts the six levels on each side of the gap 1.14 eV further apart, on average, than r²SCAN does.", "Tauc's line is fitted to the cells' mean r²SCAN spectrum of independent electrons, raised by that much, where α is 30,000 to 200,000 cm⁻¹. α first reaches 10,000 cm⁻¹ at 5.65 eV and 100,000 cm⁻¹ at 6.30 eV.", "The cells' own indices are 2.061, 2.044, 2.051, and those cells' mean density is 8.196 g/cm³."]}, "run_times": ["melt and quench on the learned potential PET-MAD-S 1.6 (with VASP's single points, to correct its pressure), 6 runs (99 to 101 atoms): 4,344 to 6,526 s each on 4 vCPUs (AMD EPYC, Intel Xeon).", "r²SCAN+rVV10 relaxation in VASP, 6 runs (99 to 101 atoms): 496 to 7,147 s each on 16 vCPUs (AMD EPYC, Intel Xeon).", "r²SCAN response to a field in VASP, 3 runs (99 to 101 atoms): 2,270 to 3,208 s each on 16 vCPUs (AMD EPYC).", "r²SCAN+rVV10 force constants in VASP, 3 runs (99 to 101 atoms): 849 to 1,330 s each on 16 vCPUs (AMD EPYC).", "r²SCAN+rVV10 elastic constants in VASP, 5 runs (99 to 101 atoms): 941 to 1,805 s each on 16 vCPUs (AMD EPYC, Intel Xeon).", "HSE06 levels in VASP, 3 runs (99 to 101 atoms): 314 to 526 s each on 16 vCPUs (AMD EPYC).", "r²SCAN optical spectrum in VASP, 3 runs (99 to 101 atoms): 958 to 1,015 s each on 16 vCPUs (AMD EPYC)."]}